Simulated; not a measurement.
{"formula": "Ca2SF2", "space_group": "P-3m1", "property": "band gap", "method": {"name": "HSE06, without phonons or spin–orbit coupling, but for the values that name the coupling", "program": "dft"}, "values": {"band_gap_eV": 4.76, "gap_type": "indirect, but nearly direct", "valence_top_at": "A", "conduction_bottom_at": "Γ", "least_direct_gap_eV": 4.78, "least_direct_gap_at": "Γ", "band_gap_with_spin_orbit_eV": 4.73}, "structure": {"cell": {"a": 3.916, "c": 6.498}, "sites": [["Ca", "2d", "1/3", "2/3", 0.2585], ["S", "1a", 0, 0, 0], ["F", "2d", "1/3", "2/3", 0.6185]], "relaxed_in": "r²SCAN", "starting_structure": "a calculated one, made by putting other elements into a structure from the Materials Project or the Crystallography Open Database and relaxing it with the learned potential PET-OMat"}, "ground_state": {"method": "r²SCAN", "program": "dft", "energy_above_hull_meV_per_atom": 35, "band_gap_eV": 4.04, "magnetic_order": "none"}, "notes_on_the_results": {"notes": ["The gap with spin–orbit coupling is HSE06's, less the 0.03 eV that the coupling takes from the gap in r²SCAN on this structure."], "on_the_method": {"known_error": "In our tests on crystals other than halides to which it gave 4 to 6 eV, HSE06 missed 14 measured band gaps by 0.4 eV on average, nearly always too narrow, and 28 edges of absorption by as much, either way."}}, "run_times": {"this_property": ["HSE06 single point with band energies (5 atoms, 75 k-points, bands at 4 k-points): 4 s on 16 vCPUs (AMD EPYC).", "r²SCAN+SOC single point with band energies (5 atoms, 144 k-points, with a search for the band edges over many further k-points): 5 s on 16 vCPUs (AMD EPYC).", "Together these used 2.4 vCPU-minutes.", "Of these, the runs added for a study of the band edges with spin–orbit coupling (methods run: r²SCAN+SOC) used 80 vCPU-seconds.", "A calculation may also rest on runs that weren't added for it."]}}